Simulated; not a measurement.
{"formula": "Cu2GeS3", "space_group": "Cc", "property": "the band gap in LAK, TASK, mTASK or HLE17, semilocal stand-ins for a hybrid", "method": {"name": "a meta-GGA made for gaps, starting from the crystal as relaxed in r²SCAN", "program": "VASP 6.6.1", "settings": {"functional": "TASK"}, "run_in": "TASK", "in_general": "Each meta-GGA is self-consistent on the ground state's structure and magnetic order, without spin–orbit coupling. In our tests against measured gaps, mean errors for s–p semiconductors and wide-gap insulators were: TASK +0.1 and −0.5 eV, mTASK +0.4 and +0.5, LAK −0.2 and −2.4, HLE17 −0.3 and −1.7, and r²SCAN −0.6 and −2.5. All were low for oxides with empty d shells, and TASK averaged −0.7 in oxides and fluorides. VASP gives the levels, and our own scripts find the band edges. Any check in GPAW calls Libxc through a wrapper of our own for LAK and HLE17, and makes some of its PAW files afresh."}, "values": {"band_gap_in_TASK_in_eV": 0.78, "excess_of_the_least_direct_gap_over_the_band_gap_in_TASK_in_eV": 0}, "structure": {"cell": {"a": 6.423, "b": 11.211, "c": 6.443, "beta": 109.05}, "sites": [["Cu", "4a", 0, 0.0848, 0], ["Cu", "4a", 0.0043, 0.2521, 0.4993], ["Ge", "4a", 0.02, 0.4126, 0.0186], ["S", "4a", 0.3796, 0.0824, 0.1328], ["S", "4a", 0.3807, 0.2471, 0.6259], ["S", "4a", 0.384, 0.4155, 0.1243]], "relaxed_in": "r²SCAN", "starting_structure": "a calculated one from the Materials Project"}, "notes_on_the_results": {"notes": ["Band gap in TASK, by VASP, on the structure that r²SCAN gave: 0.78 eV, direct, at Γ.", "Band gap in r²SCAN itself, by our DFT code in the ground state: 0.43 eV, direct, at Γ."]}, "run_times": {"this_calculation": ["VASP, TASK ground state and band-edge search (12 atoms, 100 k-points): 14 min on 16 vCPUs (AMD EPYC)."]}}